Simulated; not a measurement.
{"formula": "Ca2MgF6", "space_group": "P4_2/mnm", "property": "orbital make-up of the electronic states", "method": {"name": "r²SCAN, with Löwdin's projections of the states", "program": "our DFT code", "known_error": "In our tests on 61 crystals, our DFT code and VASP agreed within 0.05 eV on a centre and 1 point on a share nine times in ten, but another choice of orbitals often changes a share by 10 to 60% of itself, and typically moves a centre by 0.1 eV, or by 0.3 for an early metal's d and 0.7 for a metal's p."}, "notes": ["Our DFT code projects the states on free atoms' orbitals, made orthogonal by Löwdin's method, and our own script averages over energy, so counts and shares are approximate.", "A shell's centre is the mean energy of the middle 80% of its filled states, over all its element's atoms, and its marks are the means around their 10% and 90% points. Its count includes its share of the bonds, so a formally empty shell has one too.", "What a shell has below the lowest energy that is counted, as in the 2s bands of N, O and F, is left out, so its count can be short.", "Energies are from the valence-band top, and states are counted down to −12 eV. A shell may have gaps between its marks, so its centre is a mean and needn't be a level. Weight in a distant band can pull a mark far out, and the centre too.", "The shares of the highest filled and the lowest empty state are means over any states that are degenerate with them. Those within 0.3 eV can differ, since a flatter band nearby can outweigh that state.", "The empty d shell of Ca is projected on for the shares, and not for the counts.", "The d shell of Ca is wide enough to take in part of the neighbours' states, so its weight in the filled states can be too high.", "The remaining notes are on the crystal's structure and ground state.", "The gap of a halide in r²SCAN is typically 25 to 35% too narrow, by our tests."], "caution": "Some of these results are doubtful; see the notes after them.", "structure": {"cell": {"a": 4.995, "c": 10.111}, "sites": [["Ca", "4e", 0, 0, 0.334], ["Mg", "2a", 0, 0, 0], ["F", "4f", 0.2846, 0.2846, 0], ["F", "8j", 0.315, 0.315, 0.349]], "relaxed_in": "r²SCAN", "starting_structure": "a calculated one from the Alexandria database"}, "values": {"filled_shells": {"F 2p": {"electrons_per_atom": 5.8, "centre_eV": -1.14, "lower_mark_eV": -2.2, "upper_mark_eV": -0.4}}, "shares_within_0.3_eV_of_the_valence_band_top_percent": {"F 2p": 99, "Ca 3d": 1}, "shares_within_0.3_eV_of_the_conduction_band_bottom_percent": {"Ca 3d": 7, "F 2p": 1, "the rest": 91}, "shares_of_the_highest_filled_state_percent": {"F 2p": 100}, "shares_of_the_lowest_empty_state_percent": {"Ca 3d": 6, "the rest": 94}}, "ground_state": {"method": "r²SCAN", "program": "our DFT code", "energy_above_hull_meV_per_atom": 70, "magnetic_order": "none"}, "notes_on_the_results": {"notes": ["The rest of the states lies in shells that aren't named, such as most elements' outer s, or in no orbital, as between the atoms. At the conduction-band bottom it is so large that the named shells are a poor description. Most metals' empty p shells aren't projected on, so their neighbours' counts and shares take in part of that weight."]}, "run_times": {"this_property": ["Our DFT code, r²SCAN single point with density of states, 2 runs (18 atoms, 75 k-points, 726-point k-mesh for the density of states): 11 to 16 s each on 16 vCPUs (AMD EPYC).", "Of these, the runs added for the analysis of the shells (methods run: r²SCAN) used 2.9 vCPU-minutes.", "Of these, the runs added for the analysis of the band edges (methods run: r²SCAN) used 4.3 vCPU-minutes.", "A calculation may also rest on runs that weren't added for it."]}}